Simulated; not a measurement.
{"formula": "Ra2PoO4", "space_group": "I4/mmm", "property": "effective masses", "method": {"name": "r²SCAN without spin–orbit coupling or phonons, as the bare bands' conductivity masses, averaged over each edge's carriers at 300 K", "program": "The DFT code and BoltzTraP2 26.3.1", "known_error": "In our tests on two lead chalcogenides, of whose gaps spin–orbit coupling takes much, masses without it were about four times the measured ones or more."}, "notes": ["A carrier's mass is the harmonic mean over directions.", "The distance to the next band is the least at one k-point, among the states within 0.1 eV of the edge.", "Values are capped at 50 mₑ. A heavier mass is only rough, and the interpolation's noise can make it far too light.", "Coordinates of k are in the reciprocal axes of the conventional cell.", "The remaining notes are on the crystal's structure and ground state.", "Rough estimates, from structures that learned potentials relaxed, put some other structures of this formula higher, and DFT didn't calculate them.", "Nearly all the compounds of Po and Ra from which the hull is built are copies of like elements' compounds, so a missing competing phase is likelier than usual.", "The ground state's two gaps alone don't show whether spin–orbit coupling has inverted the bands.", "Without spin–orbit coupling, the gap in r²SCAN of a compound of Pb, Bi or Po can be far wider than the real one, as it is in PbTe and Bi₂Te₃.", "With spin–orbit coupling a gap in r²SCAN is usually too narrow, unless the bands are inverted, so it needn't be nearer the real one than the gap without."], "caution": "Some of these results are doubtful; see the notes after them.", "values": {"electron_mass_mₑ": 0.16, "electron_masses_by_direction_mₑ": {"in the ab plane": 0.12, "along c": 0.6}, "electron_density_of_states_mass_mₑ": 0.33, "effective_density_of_conduction_states_at_300_K_per_cm3": 4.8e+18, "conduction_bottom_at": "zone-boundary point k = (0.5, 0.5, 0)", "distance_to_the_next_conduction_band_eV": 0.42, "hole_mass_mₑ": 0.14, "hole_masses_by_direction_mₑ": {"in the ab plane": 0.094, "along c": "over 50"}, "hole_density_of_states_mass_mₑ": 0.59, "effective_density_of_valence_states_at_300_K_per_cm3": 1.1e+19, "valence_top_at": "zone-boundary point k = (0.5, 0.5, 0)", "distance_to_the_next_valence_band_eV": 2.36}, "structure": {"cell": {"a": 4.442, "c": 13.953}, "sites": [["Ra", "4e", 0, 0, 0.3528], ["Po", "2a", 0, 0, 0], ["O", "4c", 0, 0.5, 0], ["O", "4e", 0, 0, 0.1626]], "relaxed_in": "r²SCAN", "starting_structure": "a guess, made by putting other elements into another crystal's structure, with its cell estimated from like compounds, by learned potentials and a fit to DFT's volumes"}, "ground_state": {"method": "r²SCAN", "program": "dft", "energy_above_hull_meV_per_atom": 0, "magnetic_order": "none"}, "notes_on_the_results": {"notes": ["Spin–orbit coupling, which is left out, takes much of HSE06's gap, so the real masses may be far from these, and even several times lighter.", "Holes, whose edge lies at the zone-boundary point k = (0.5, 0.5, 0): 0.094 mₑ in the ab plane and 71 along c, with a harmonic mean of 0.14. Their density-of-states mass, with all bands and valleys, is 0.59 mₑ. At the edge's own wavevector, the next band lies 2.45 eV lower. Among the states within 0.1 eV of the edge, that vertical distance falls to about 2.36 eV.", "Spin–orbit coupling may invert these bands, which would make these masses false."]}, "run_times": {"this_property": ["r²SCAN single point with band energies, 4 runs (7 atoms, 147 k-points): from 17 s (bands at 48 k-points) to 30 s (bands at 187 k-points) on 4 vCPUs (Intel Xeon), summing to 84 s.", "r²SCAN single point with band energies, 2 runs (7 atoms, 147 k-points, bands at 320 k-points): 8 to 9 s each on 16 vCPUs.", "BoltzTraP2, band interpolation and Boltzmann transport (7 atoms, 3 bands, 373 irreducible k-points): 14 s on 4 vCPUs (AMD EPYC).", "Together these used 11 vCPU-minutes."]}}